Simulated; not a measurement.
{"material": "amorphous Nb₇₃Ge₂₇ oxide", "nominal_atomic_percent": {"Ge": 8.02, "Nb": 21.69, "O": 70.28}, "how_its_cells_were_made": "The learned potential PET-MAD-S 1.6 cooled 6 melts of about 101 atoms (starting temperature 3200 to 3800 K) at 69 to 83 K/ps, with its pressure corrected to DFT's, to 45% of their starting temperature, and then to 300 K in a few ps. VASP, in r²SCAN+rVV10 without spin, then relaxed each glass's atoms and volume at 0 K. Springs kept the hot anions from pairing. So fast a quench leaves more disorder than a real glass has, and the composition may really crystallise or unmix.", "cells": 6, "density": {"method": "The volume that VASP's r²SCAN+rVV10 gave after the learned potential's quench.", "known_error": "It was 4% from the measured density (root mean square) in 45 oxide glasses and dense films.", "g_per_cm3": 3.9}, "thermal_conductivity": {"method": "Calculated by the harmonic theory of Allen and Feldman, in r²SCAN+rVV10 without spin, by our plane-wave PAW DFT code. That relaxed each cell's atoms again at its volume, to 0.003 eV/Å, and found its force constants by perturbation theory, at 500 eV and Γ. They were interpolated to 4×4×4 wavevectors, with the long-ranged forces of the Born charges. A mode's diffusivity sums its couplings to the others by the heat flux, and we gave that sum's delta function a Gaussian's standard deviation of 1.1 meV, which is four spacings of the lower half of the modes. The modes have Bose–Einstein statistics, and the structure is frozen at every temperature. Anharmonicity, the long free paths of sound waves, any electrons' heat and a film's interfaces are left out.", "known_error": "It usually reads low, and it failed its check on films. For about 55 bulk oxide glasses at room temperature, it gave a median 0.8 of the measured value, and 0.65 to 1.1 for eight in ten. About a quarter of those were measured as diffusivities, which we multiplied by our own heat capacities. For 19 oxide and nitride films the median was 0.8 too, but that range was 0.5 to 1.6, and it predicted the changes between one laboratory's films no better than assuming none. In–Zn and In–Ga–Zn oxides read 0.45 to 0.75, and no oxide of Hf or Zr could be checked. Other temperatures are nearly unchecked, and the cold values can be much lower still, as Si₃N₄'s was at 100 K.", "numerical_tests": "In tests on three to fourteen oxide cells each, other k-points, a higher cutoff or HSE06 moved the value at 300 K by under 2%. Twice the atoms moved Al₂O₃'s by 2%, and SiO₂'s by −1 ± 8%. VASP's force constants, with our own sum, agreed within 3% in two cells.", "cautions": ["Some of these results are doubtful; see the notes after them."], "at_300_k_w_per_m_k": 0.648, "its_standard_error_over_the_cells": 0.02, "by_cell_at_300_k_w_per_m_k": {"1": 0.599, "2": 0.652, "3": 0.583, "4": 0.72, "5": 0.668, "6": 0.669}, "thermal_diffusivity_at_300_k_mm2_per_s": 0.34, "by_temperature_w_per_m_k": {"100 K": 0.354, "150 K": 0.47, "200 K": 0.549, "250 K": 0.606, "300 K": 0.648, "400 K": 0.704, "500 K": 0.737, "600 K": 0.757}, "notes_on_the_results": {"cautions": ["In cells 2 and 6, some interpolated modes away from Γ are imaginary, and are left out."]}}, "minimum_thermal_conductivity": {"method": "Cahill and Pohl's formula, for comparison, with the speeds of sound from Voigt's averages of VASP's r²SCAN+rVV10 elastic constants. For those a learned potential proposed how the ions follow a strain.", "known_error": "For about 75 oxides and nitrides, the value at 300 K was a median 1.0 times the measured one, and 0.7 to 1.6 for eight in ten. Such cells' Young's moduli average about a fifth under the measured ones, so the speeds are probably a tenth low.", "longitudinal_and_transverse_speeds_km_per_s": [4.08, 2.38], "at_300_k_w_per_m_k": 0.73, "at_high_temperature_w_per_m_k": 0.78}, "thermodynamics": {"method": "Our harmonic sums over the same r²SCAN+rVV10 modes of our DFT code, at constant volume.", "known_error": "They weren't checked against measurements. They leave out anharmonicity, expansion, the glass transition and the configurational entropy.", "heat_capacity_j_per_g_k": {"100 K": 0.207, "150 K": 0.307, "200 K": 0.385, "250 K": 0.444, "300 K": 0.488, "400 K": 0.549, "500 K": 0.585, "600 K": 0.607}, "vibrational_entropy_at_300_k_j_per_k_and_mole_of_atoms": 19.6, "zero_point_energy_mev_per_atom": 73.6}, "vibrations": {"method": "Our sums over the same harmonic r²SCAN+rVV10 modes and Allen–Feldman diffusivities of our DFT code, with the cells pooled. A participation ratio is 1 where all atoms share a mode's energy equally.", "known_error": "They weren't checked against measurements. In four cells of various glasses, VASP's wavenumbers agreed within about 5 cm⁻¹ (root mean square). So small a cell describes the lowest band poorly, and overstates a localised mode's participation ratio.", "columns": ["per cent of the modes", "their mean diffusivity in mm²/s", "per cent of the conductivity at 300 K", "their mean participation ratio at Γ", "per cent of the infrared intensity at Γ, by the Born charges of every cell"], "by_wavenumber_per_cm": {"0 to 100": [9.8, 0.623, 24.4, 0.35, 0.7], "100 to 200": [17.0, 0.401, 26.3, 0.45, 5.2], "200 to 300": [18.1, 0.337, 22.0, 0.45, 12.0], "300 to 400": [13.2, 0.257, 10.9, 0.37, 10.2], "400 to 500": [11.2, 0.182, 5.7, 0.26, 11.5], "500 to 600": [8.4, 0.169, 3.3, 0.18, 17.9], "600 to 700": [6.3, 0.246, 2.9, 0.18, 21.5], "700 to 800": [5.9, 0.224, 2.0, 0.18, 14.1], "800 to 900": [4.7, 0.302, 1.6, 0.2, 4.6], "900 to 1000": [5.1, 0.182, 0.9, 0.14, 2.2], "1000 to 1100": [0.4, 0.021, 0.0, 0.04, 0.1]}}, "dielectric_response": {"method": "Perturbation theory in r²SCAN+rVV10 by our DFT code, on a shifted 2×2×2 mesh, with the ions' part from the harmonic modes at Γ. One soft mode can dominate that part in a cell, so these are medians over every cell.", "known_error": "These weren't themselves checked against measurements. In 356 oxide cells both constants were a median 2% above those of a method in VASP, whose static constant erred by about 25% against measured oxides. That one was 1.6 to 1.8 times too high for five of nine films with much La or Zr, and only 0.4 to 0.6 of the four highest measured constants, those of Nb₂O₅, SrTa₂O₆, LaLuO₃ and a bismuth borate.", "electronic_dielectric_constant": 3.86, "static_dielectric_constant": 17.9, "mean_born_charges_e": {"Ge": 3.88, "Nb": 6.03, "O": -2.3}}, "run_times": ["r²SCAN+rVV10 relaxation, perturbation theory with a field and Allen–Feldman sums in our DFT code, 6 runs (101 atoms): 639 to 1,667 s each on 16 vCPUs (AMD EPYC)."]}